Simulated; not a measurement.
{"material": "monolayer MoS₂ on NiTe₂", "family": "contacts to monolayer semiconductors", "design": {"channel": "MoS2", "contact": "NiTe2", "face": null}, "system": "monolayer MoS₂ on NiTe₂", "channel": "MoS₂", "contact": "NiTe₂", "contact_structure": "1T", "contact_face": "(0001)", "method": "One unstrained sheet on a slab of the contact, relaxed in r²SCAN+rVV10 by our DFT code, with 0.1 eV of Gaussian smearing, from a structure that the learned potential PET-MAD had chosen and relaxed. The free sheet's HSE06 band edges, with spin–orbit shifts from r²SCAN in VASP, are placed by the electrostatic potential at the sheet's innermost atoms. The values are the cells' weighted mean.", "check_against_measurements": {"summary": "Against published spectra of 18 monolayers on clean conductors (such as those of Bruix et al.), hole barriers were 0.20 eV off (root mean square, and 0.64 at worst), and the change from one channel to another 0.13 eV off, while three monolayer transistors' electron barriers (Xing et al. and Liu et al.) were 0.16 to 0.63 eV under the calculated ones. The change from one contact to another is much less sure: in those spectra it was 0.23 eV off, no better than predicting no change (0.20), and in devices, mostly of thicker flakes that were calculated as one sheet, it was 0.34 eV off against 0.42, a gain that rests on one laboratory's series, with only 5 of 14 large calculated changes measured at half their size or more. One more measured contact gave no result, as its relaxation didn't settle. A later comparison, with one spectrum each of MoSSe, WSSe, PtTe₂, phosphorene, arsenene and PbI₂ (such as that of Sakano et al.), was worse: their hole barriers were 0.38 eV off (0.73 for phosphorene), and a change of channel 0.41 eV, against 0.73 for predicting none. Beyond those, only the dichalcogenides of Mo and W, PtSe₂, InSe and GaSe were compared. The other properties, the metallic compounds and most of the other contacts weren't.", "properties": {"electron barrier": {"bar": "missed, with an error of 0.23 eV in a change of contact in spectra, against 0.20 for predicting no change, though it met the bar in devices and, over all the spectra, for a change of channel", "least_change_taken_as_resolved": "0.45 eV"}, "hole barrier": {"bar": "missed, with an error of 0.23 eV in a change of contact in spectra, against 0.20 for predicting no change, though it met the bar in devices and, over all the spectra, for a change of channel", "least_change_taken_as_resolved": "0.45 eV"}}, "failed": {"a barrier's change between two contacts, against spectra": "an error in a change of 0.23 eV, against a bar of 0.40 and 0.20 for predicting no change, though it beat that against devices"}}, "limits": "This is an ideal, clean and static contact to an undoped sheet, unlike a metal that is evaporated straight onto one. The free sheet's edges are moved rigidly, which leaves out the contact's screening of the gap and the mixing of their states. Barriers read from transistors can be far lower. Only pure Fe, Co and Ni have spin, and no charge density wave is looked for, though a contact's free top layer can relax into one. The sheet can shift one thin slab's work function by up to about 0.3 eV.", "definitions": "The electron barrier is the sheet's conduction edge less the Fermi level, and the hole barrier the Fermi level less its valence edge. The spacing is between the two facing planes of atoms. The work of separation parts the two without letting either relax.", "free_sheet": {"structure": "2H", "lattice_A": [3.172, 3.172], "ionisation_energy_eV": 6.305, "electron_affinity_eV": 4.228}, "values": {"electron_barrier_eV": 0.541, "hole_barrier_eV": 1.537, "work_function_of_slab_underside_eV": 4.66, "vacuum_level_change_on_adding_sheet_eV": 0.116, "rigid_work_of_separation_J_per_m2": 0.301, "spacing_between_outer_planes_A": 3.458}, "cells": [{"contact_thickness": "2 layers", "contact_strains": [-0.004, -0.004], "area_A2": 165.59, "weight": 1, "values": {"electron_barrier_eV": 0.541, "hole_barrier_eV": 1.537, "work_function_of_slab_underside_eV": 4.66, "vacuum_level_change_on_adding_sheet_eV": 0.116, "rigid_work_of_separation_J_per_m2": 0.301, "spacing_between_outer_planes_A": 3.458}, "largest_force_eV_per_A": 0.011, "structure_from_learned_potential": {"cell_A": [[-1.586, -13.736, 0.0], [11.103, -8.242, 0.0], [0.0, 0.0, 28.663]], "symbols": ["Mo", "S", "S", "Mo", "S", "S", "Mo", "S", "S", "Mo", "S", "S", "Mo", "S", "S", "Mo", "S", "S", "Mo", "S", "S", "Mo", "S", "S", "Mo", "S", "S", "Mo", "S", "S", "Mo", "S", "S", "Mo", "S", "S", "Mo", "S", "S", "Mo", "S", "S", "Mo", "S", "S", "Mo", "S", "S", "Mo", "S", "S", "Mo", "S", "S", "Mo", "S", "S", "Te", "Te", "Te", "Te", "Te", "Te", "Te", "Te", "Te", "Te", "Te", "Te", "Te", "Ni", "Ni", "Ni", "Ni", "Ni", "Ni", "Ni", "Ni", "Ni", "Ni", "Ni", "Ni", "Ni", "Te", "Te", "Te", "Te", "Te", "Te", "Te", "Te", "Te", "Te", "Te", "Te", "Te", "Te", "Te", "Te", "Te", "Te", "Te", "Te", "Te", "Te", "Te", "Te", "Te", "Te", "Ni", "Ni", "Ni", "Ni", "Ni", "Ni", "Ni", "Ni", "Ni", "Ni", "Ni", "Ni", "Ni", "Te", "Te", "Te", "Te", "Te", "Te", "Te", "Te", "Te", "Te", "Te", "Te", "Te"], "positions_A": [[6.402, -29.151, 20.103], [6.396, -27.319, 21.661], [6.39, -27.313, 18.554], [4.806, -26.404, 20.104], [4.808, -24.572, 21.658], [4.805, -24.576, 18.539], [3.225, -23.657, 20.098], [3.228, -21.826, 21.658], [3.228, -21.816, 18.548], [11.156, -31.906, 20.099], [11.155, -30.073, 21.66], [11.164, -30.075, 18.553], [9.57, -29.158, 20.099], [9.567, -27.324, 21.658], [9.567, -27.328, 18.543], [7.983, -26.407, 20.1], [7.981, -24.575, 21.658], [7.991, -24.575, 18.545], [6.396, -23.664, 20.096], [6.394, -21.831, 21.657], [6.401, -21.836, 18.543], [4.814, -20.911, 20.098], [4.81, -19.08, 21.656], [4.809, -19.075, 18.54], [3.222, -18.165, 20.099], [3.222, -16.335, 21.659], [3.228, -16.336, 18.542], [12.742, -29.153, 20.104], [12.738, -27.32, 21.661], [12.731, -27.322, 18.552], [11.151, -26.406, 20.1], [11.157, -24.574, 21.659], [11.159, -24.57, 18.543], [9.572, -23.661, 20.104], [9.569, -21.827, 21.663], [9.57, -21.826, 18.562], [7.98, -20.914, 20.103], [7.982, -19.079, 21.658], [7.979, -19.086, 18.543], [6.397, -18.166, 20.099], [6.4, -16.334, 21.661], [6.408, -16.328, 18.554], [4.811, -15.423, 20.105], [4.808, -13.587, 21.663], [4.809, -13.596, 18.558], [3.223, -12.672, 20.101], [3.225, -10.838, 21.657], [3.23, -10.84, 18.542], [12.744, -23.659, 20.098], [12.741, -21.828, 21.658], [12.741, -21.824, 18.542], [11.156, -20.91, 20.102], [11.152, -19.078, 21.657], [11.15, -19.078, 18.542], [9.566, -18.164, 20.096], [9.57, -16.334, 21.658], [9.572, -16.33, 18.538], [0.014, 0.001, 15.107], [0.503, -3.788, 15.135], [0.97, -7.595, 15.12], [4.055, -5.276, 15.12], [1.476, -11.412, 15.139], [4.53, -9.096, 15.123], [7.584, -6.755, 15.135], [1.966, -15.22, 15.129], [5.027, -12.863, 15.122], [8.054, -10.558, 15.131], [5.482, -16.692, 15.126], [8.568, -14.385, 15.124], [9.053, -18.155, 15.128], [1.357, -1.76, 13.791], [1.844, -5.555, 13.805], [2.325, -9.366, 13.807], [5.387, -7.046, 13.803], [2.82, -13.168, 13.808], [5.872, -10.841, 13.779], [8.915, -8.519, 13.798], [3.304, -16.973, 13.784], [6.357, -14.649, 13.806], [9.408, -12.324, 13.809], [6.846, -18.449, 13.808], [9.896, -16.128, 13.774], [-0.715, -11.686, 13.8], [0.629, -13.449, 12.5], [2.697, -3.519, 12.485], [3.186, -7.322, 12.508], [6.24, -5.001, 12.501], [3.669, -11.124, 12.5], [6.727, -8.797, 12.483], [8.19, -20.208, 12.504], [4.164, -14.924, 12.498], [7.217, -12.609, 12.497], [10.259, -10.281, 12.501], [7.694, -16.408, 12.492], [-0.348, -5.834, 12.497], [0.139, -9.648, 12.486], [0.0, 0.0, 9.638], [0.488, -3.804, 9.638], [0.976, -7.608, 9.638], [4.026, -5.283, 9.638], [1.464, -11.412, 9.638], [4.514, -9.087, 9.638], [7.565, -6.763, 9.638], [1.952, -15.216, 9.638], [5.002, -12.891, 9.638], [8.053, -10.566, 9.638], [5.49, -16.695, 9.638], [8.541, -14.37, 9.638], [9.029, -18.174, 9.638], [1.342, -1.761, 8.341], [1.83, -5.565, 8.341], [2.318, -9.369, 8.341], [5.368, -7.044, 8.341], [2.806, -13.173, 8.341], [5.856, -10.848, 8.341], [8.907, -8.524, 8.341], [3.294, -16.977, 8.341], [6.345, -14.652, 8.341], [9.395, -12.328, 8.341], [6.833, -18.456, 8.341], [9.883, -16.131, 8.341], [-0.732, -11.694, 8.341], [0.61, -13.455, 7.0], [2.684, -3.522, 7.0], [3.172, -7.326, 7.0], [6.223, -5.002, 7.0], [3.66, -11.13, 7.0], [6.711, -8.805, 7.0], [8.175, -20.217, 7.0], [4.148, -14.934, 7.0], [7.199, -12.609, 7.0], [10.249, -10.285, 7.0], [7.687, -16.413, 7.0], [-0.366, -5.847, 7.0], [0.122, -9.651, 7.0]]}, "structure_after_dft": {"cell_A": [[-1.586, -13.736, 0.0], [11.103, -8.242, 0.0], [0.0, 0.0, 28.663]], "symbols": ["Mo", "S", "S", "Mo", "S", "S", "Mo", "S", "S", "Mo", "S", "S", "Mo", "S", "S", "Mo", "S", "S", "Mo", "S", "S", "Mo", "S", "S", "Mo", "S", "S", "Mo", "S", "S", "Mo", "S", "S", "Mo", "S", "S", "Mo", "S", "S", "Mo", "S", "S", "Mo", "S", "S", "Mo", "S", "S", "Mo", "S", "S", "Mo", "S", "S", "Mo", "S", "S", "Te", "Te", "Te", "Te", "Te", "Te", "Te", "Te", "Te", "Te", "Te", "Te", "Te", "Ni", "Ni", "Ni", "Ni", "Ni", "Ni", "Ni", "Ni", "Ni", "Ni", "Ni", "Ni", "Ni", "Te", "Te", "Te", "Te", "Te", "Te", "Te", "Te", "Te", "Te", "Te", "Te", "Te", "Te", "Te", "Te", "Te", "Te", "Te", "Te", "Te", "Te", "Te", "Te", "Te", "Te", "Ni", "Ni", "Ni", "Ni", "Ni", "Ni", "Ni", "Ni", "Ni", "Ni", "Ni", "Ni", "Ni", "Te", "Te", "Te", "Te", "Te", "Te", "Te", "Te", "Te", "Te", "Te", "Te", "Te"], "positions_A": [[6.401, -29.151, 20.091], [6.398, -27.32, 21.647], [6.391, -27.317, 18.538], [4.807, -26.406, 20.093], [4.809, -24.574, 21.645], [4.806, -24.576, 18.527], [3.224, -23.656, 20.088], [3.229, -21.827, 21.648], [3.227, -21.819, 18.538], [11.155, -31.905, 20.09], [11.155, -30.074, 21.649], [11.163, -30.075, 18.541], [9.572, -29.156, 20.089], [9.568, -27.324, 21.644], [9.569, -27.327, 18.529], [7.984, -26.407, 20.088], [7.983, -24.578, 21.645], [7.988, -24.575, 18.53], [6.397, -23.664, 20.088], [6.397, -21.832, 21.646], [6.401, -21.834, 18.532], [4.815, -20.911, 20.089], [4.811, -19.08, 21.644], [4.809, -19.08, 18.528], [3.223, -18.167, 20.089], [3.224, -16.336, 21.645], [3.227, -16.338, 18.528], [12.742, -29.154, 20.098], [12.738, -27.319, 21.649], [12.733, -27.324, 18.542], [11.152, -26.404, 20.09], [11.158, -24.573, 21.646], [11.157, -24.571, 18.529], [9.57, -23.66, 20.093], [9.57, -21.828, 21.651], [9.57, -21.826, 18.55], [7.982, -20.913, 20.095], [7.981, -19.079, 21.646], [7.979, -19.085, 18.532], [6.396, -18.164, 20.088], [6.401, -16.334, 21.647], [6.404, -16.329, 18.538], [4.812, -15.422, 20.094], [4.809, -13.588, 21.648], [4.809, -13.595, 18.542], [3.225, -12.67, 20.089], [3.226, -10.839, 21.644], [3.227, -10.838, 18.528], [12.744, -23.659, 20.087], [12.744, -21.828, 21.646], [12.741, -21.825, 18.53], [11.157, -20.91, 20.094], [11.153, -19.079, 21.646], [11.15, -19.08, 18.531], [9.566, -18.164, 20.088], [9.571, -16.333, 21.644], [9.572, -16.332, 18.525], [0.007, -0.003, 15.051], [0.503, -3.792, 15.086], [0.97, -7.6, 15.067], [4.046, -5.28, 15.067], [1.47, -11.415, 15.087], [4.526, -9.095, 15.074], [7.579, -6.762, 15.083], [1.962, -15.222, 15.084], [5.024, -12.869, 15.066], [8.048, -10.56, 15.084], [5.478, -16.691, 15.074], [8.56, -14.392, 15.074], [9.048, -18.16, 15.082], [1.355, -1.761, 13.747], [1.84, -5.558, 13.757], [2.324, -9.369, 13.761], [5.383, -7.046, 13.755], [2.817, -13.172, 13.763], [5.867, -10.84, 13.737], [8.911, -8.523, 13.749], [3.298, -16.974, 13.741], [6.355, -14.651, 13.758], [9.403, -12.327, 13.77], [6.842, -18.45, 13.765], [9.893, -16.133, 13.734], [-0.722, -11.688, 13.753], [0.624, -13.452, 12.471], [2.692, -3.52, 12.453], [3.181, -7.325, 12.476], [6.234, -5.001, 12.474], [3.666, -11.127, 12.472], [6.722, -8.801, 12.45], [8.183, -20.21, 12.474], [4.158, -14.929, 12.467], [7.212, -12.609, 12.47], [10.255, -10.287, 12.474], [7.692, -16.412, 12.463], [-0.356, -5.84, 12.472], [0.133, -9.652, 12.456], [0.0, 0.0, 9.687], [0.488, -3.804, 9.687], [0.976, -7.608, 9.687], [4.026, -5.283, 9.687], [1.464, -11.412, 9.687], [4.514, -9.087, 9.687], [7.565, -6.763, 9.687], [1.952, -15.216, 9.687], [5.002, -12.891, 9.687], [8.053, -10.566, 9.687], [5.49, -16.695, 9.687], [8.541, -14.37, 9.687], [9.029, -18.174, 9.687], [1.342, -1.761, 8.397], [1.83, -5.565, 8.397], [2.318, -9.369, 8.397], [5.368, -7.044, 8.397], [2.806, -13.173, 8.397], [5.856, -10.848, 8.397], [8.907, -8.524, 8.397], [3.294, -16.977, 8.397], [6.345, -14.652, 8.397], [9.395, -12.328, 8.397], [6.833, -18.456, 8.397], [9.883, -16.131, 8.397], [-0.732, -11.694, 8.397], [0.61, -13.455, 7.068], [2.684, -3.522, 7.068], [3.172, -7.326, 7.068], [6.223, -5.002, 7.068], [3.66, -11.13, 7.068], [6.711, -8.805, 7.068], [8.175, -20.217, 7.068], [4.148, -14.934, 7.068], [7.199, -12.609, 7.068], [10.249, -10.285, 7.068], [7.687, -16.413, 7.068], [-0.366, -5.847, 7.068], [0.122, -9.651, 7.068]]}}], "run_times": ["starting structure from the learned potential PET-MAD (135 atoms): 31 s on 16 vCPUs (Intel Xeon).", "r²SCAN+rVV10 relaxation in our DFT code (135 atoms): 657 s on 60 vCPUs (AMD EPYC).", "r²SCAN+rVV10 single point in our DFT code (135 atoms): 227 s on 60 vCPUs (AMD EPYC).", "r²SCAN+rVV10 single points on the whole and its two parts in our DFT code (135 atoms): 277 s on 60 vCPUs (AMD EPYC)."]}